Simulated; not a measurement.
{"formula": "ErRuGe", "space_group": "Pnma", "property": "Mössbauer parameters", "of": {"nucleus": "99Ru"}, "method": {"name": "r²SCAN", "program": "our DFT code", "known_error": "In our tests its isomer shifts missed 11 measured ones by 0.06 mm/s on average, of a range of 1.9."}, "notes": ["The parameters are for atoms at rest. Velocities are for the γ ray of 89.4 keV. The coupling is eQVzz, for the excited level's tabulated quadrupole moment Q of +231 mb (Stone, IAEA, INDC(NDS)-0833, 2021).", "The isomer shift is against Ru metal, from the density at the nucleus by a straight line that is fitted to the measured shifts of 11 sites. Four of those are complex ions, which we calculated in salts of our own choice. We haven't compared this nucleus's calculated couplings with measured ones. Any hyperfine field from the 4f moments of Er is left out.", "The remaining notes are on the crystal's structure and ground state.", "A real form can lie above another if it is made at high pressure or temperature. DFT can also misrank two forms, as r²SCAN puts rutile above anatase, and hcp Co above bcc.", "Er is calculated as trivalent, with its 4f electrons held in the core, so their moment and levels are left out. Its PAW file is pslibrary's, regenerated with an added f projector that was set by agreement with VASP."], "structure": {"cell": {"a": 6.957, "b": 4.379, "c": 7.157}, "sites": [["Er", "4c", 0.0139, 0.25, 0.1925], ["Ru", "4c", 0.3453, 0.25, 0.937], ["Ge", "4c", 0.2035, 0.25, 0.6066]], "relaxed_in": "r²SCAN", "starting_structure": "a calculated one from the Materials Project"}, "values": {"sites": {"Ru": {"isomer_shift_mm_per_s": -0.35, "quadrupole_coupling_mm_per_s": 0.45, "Vzz_1e21_V_per_m2": 5.87, "asymmetry": 0.22, "Vzz_axis": "at 15° to its shortest bond (to Ge)"}}}, "ground_state": {"method": "r²SCAN", "program": "our DFT code", "energy_above_hull_meV_per_atom": 47, "magnetic_order_without_4f_moments": "none"}, "notes_on_the_results": {"notes": ["By Löwdin's projections, Ru's d orbitals hold 7.51 electrons, and dxy + dx²−y² − (dxz + dyz)/2 − dz² is +0.08, with z along the axis of Vzz. These counts move charge from anions to cations, so they compare only between sites with like neighbours, and to about 0.03 electron. A positive imbalance makes Vzz more positive, but uneven p orbitals, which aren't counted, often outweigh it.", "The remaining notes are on the crystal's structure and ground state.", "The crystal lies 47 meV per atom above another structure of this formula, one built by analogy with a form of HoRuGe, in space group I4/mmm."]}, "run_times": {"this_property": ["Our DFT code, r²SCAN single point with electric field gradients (12 atoms, 882 k-points): 27 s on 16 vCPUs (AMD EPYC).", "Our DFT code, r²SCAN single point with electric field gradients (12 atoms, 400 k-points): 39 s on 4 vCPUs (AMD EPYC).", "Our DFT code, r²SCAN single point (12 atoms, 400 k-points): 57 s on 4 vCPUs (AMD EPYC).", "Together these used 14 vCPU-minutes."]}}